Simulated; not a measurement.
{"formula": "Fe3V(PO4)6", "space_group": "R3", "property": "relaxed structure and formation energy", "method": {"name": "r²SCAN+U (U = 2.5 eV on Fe and 1 eV on V)", "program": "dft", "known_error": "On oxides and halides with a U in our tests, it missed measured formation enthalpies by 0.03 eV per atom and volumes by 1% on average. Its competing phases and elements may have used one too. Put on one zero, their energies agreed within 0.13 meV per atom in nine of ten, but about one magnetic run in fifty ended in another state."}, "notes": ["A learned potential took the relaxation's first steps, and DFT finished it. No distortion of lower symmetry was looked for, except any that an order of spins or orbitals brings, so the crystal may be unstable against one.", "The hull is built from a list of measured and predicted phases of these elements, in the same method. Most of those were relaxed by a learned potential and then loosely by DFT, which in a few left the potential's cell as it was.", "The energies of the metals with a U, and of O₂, F₂ and Cl₂, each have a shift that is fitted to measured formation enthalpies.", "The states at the Fermi level are averaged over about 0.1 eV.", "A label such as Fe1 counts that element's sites, in the structure's order.", "The formation energy is relative to Fe's fitted energy, V's fitted energy, black P (measured enthalpies usually start from red P or else from white P, which lies higher) and O₂'s fitted energy.", "r²SCAN+U can choose the wrong magnetic order, or give one to a crystal that really has none."], "caution": "Some of these results are doubtful; see the notes after them.", "structure": {"cell": {"a": 8.401, "c": 21.751}, "sites": [["Fe", "3a", 0, 0, 0], ["Fe", "3a", 0, 0, 0.2216], ["Fe", "3a", 0, 0, 0.5075], ["V", "3a", 0, 0, 0.7232], ["P", "9b", 0.0469, 0.6688, 0.7794], ["P", "9b", 0.0568, 0.3849, 0.2794], ["O", "9b", 0.0035, 0.8125, 0.0541], ["O", "9b", -0.0139, 0.814, 0.771], ["O", "9b", 0.0711, 0.2152, 0.5589], ["O", "9b", 0.0974, 0.23, 0.2697], ["O", "9b", 0.1274, 0.4831, 0.6166], ["O", "9b", 0.1875, 0.7357, 0.1225], ["O", "9b", 0.1516, 0.488, 0.339], ["O", "9b", 0.1828, 0.7331, 0.8326]], "relaxed_in": "r²SCAN+U (U = 2.5 eV on Fe and 1 eV on V)", "before_relaxation": {"source": "a calculated one from the Alexandria database", "space_group": "R3", "cell": {"a": 8.671, "c": 22.169}, "sites": [["Fe", "3a", 0, 0, 0], ["Fe", "3a", 0, 0, 0.2154], ["Fe", "3a", 0, 0, 0.5006], ["V", "3a", 0, 0, 0.7163], ["P", "9b", 0.0524, 0.6742, 0.7754], ["P", "9b", 0.0535, 0.3813, 0.2763], ["O", "9b", 0.013, 0.8199, 0.052], ["O", "9b", 0.0181, 0.8337, 0.7652], ["O", "9b", 0.0331, 0.2006, 0.5537], ["O", "9b", 0.0648, 0.2114, 0.2684], ["O", "9b", 0.1444, 0.4721, 0.6169], ["O", "9b", 0.1612, 0.7012, 0.1186], ["O", "9b", 0.1647, 0.4803, 0.3334], ["O", "9b", 0.1743, 0.72, 0.8306]]}}, "values": {"formation_energy_eV_per_atom": -2.02, "energy_above_hull_meV_per_atom": 130, "band_gap_eV": 0.0, "states_at_fermi_level_per_eV_per_atom": 0.27, "unenhanced_sommerfeld_coefficient_mJ_per_K2_per_mol_of_atoms": 0.65, "density_g_per_cm3": 2.95, "volume_Å3_per_atom": 13.03, "magnetic_order": "ferrimagnetic", "kind_of_order_is_decided_in_this_method": true, "net_moment_μB_per_formula_unit": 9.0, "dimensions_of_bonding": 3, "is_polar": true, "nearest_neighbours_Å": {"P–O": 1.52, "V–O": 1.83, "Fe–O": 1.95}, "neighbours": {"Fe1 and Fe2": "6 O at 1.97 to 2.02 Å [FeO₆ octahedron, angles 84 to 95°]", "Fe3": "6 O at 1.95 Å [FeO₆ octahedron]", "V": "6 O (3 at 1.83 and 3 at 1.88 Å) [VO₆ octahedron]", "P1 and P2": "4 O at 1.52 to 1.55 Å", "O1, O3, O4, O5, O6 and O8": "1 P at 1.52 to 1.54 Å and 1 Fe at 1.95 to 2.02 Å (P–O–Fe 139 to 159°)", "O2 and O7": "1 P at 1.54 to 1.55 Å and 1 V at 1.83 to 1.88 Å (P–O–V 146 to 159°)"}, "lowest_mixture_of_other_formulas": [{"formula": "Fe4(P2O7)3", "space_group": "P2_1/c", "share_of_atoms": 0.608, "formation_energy_eV_per_atom": -2.243, "structure_is_from": "the Materials Project"}, {"formula": "VO(PO4)", "space_group": "P4/n", "share_of_atoms": 0.206, "formation_energy_eV_per_atom": -2.397, "structure_is_from": "the Materials Project"}, {"formula": "FeP3O9", "space_group": "Cc", "share_of_atoms": 0.128, "formation_energy_eV_per_atom": -2.302, "structure_is_from": "the Materials Project"}, {"formula": "O2", "share_of_atoms": 0.059}], "energy_above_that_mixture_meV_per_atom": 130}, "notes_on_the_results": {"notes": ["Through its 6 O, each Fe shares corners with 6 P. Through its 6 O, V shares corners with 6 P. Through its 4 O, each P shares corners with 3 Fe and 1 V.", "No other structure of this formula was found to lie lower.", "The Fe ions lie on a symmetry axis and, by a rough count from the net moment, may have their d level partly filled. Uniform strains that split it led to no clearly lower state, but no run started from a Jahn–Teller distortion that alternates from ion to ion. So r²SCAN+U could have missed a gap that needs such a distortion, or an order of the orbitals or charges.", "Occupations of the d shells' natural orbitals, out of 1 for each spin, with U = 2.5 eV on Fe and 1 eV on V: Fe1, majority 0.99 × 5 and minority 0.20 × 2, 0.10 × 3; Fe2, majority 0.99 × 5 and minority 0.21 × 2, 0.10, 0.08 × 2; Fe3, majority 0.99 × 3, 0.93 × 2 and minority 0.25 × 2, 0.11, 0.10 × 2; V, majority 0.34 × 2, 0.29, 0.28 × 2 and minority 0.34 × 2, 0.28 × 2, 0.27.", "The electrons with a U may settle in several states, and this is the lowest that a search found in this cell.", "Its Fermi level lies about 0.5 eV below a gap of about 1.4 eV, with 4 holes between them for every 34 atoms.", "The crystal comes out as a metal with its U, which suits insulators: a U favours moments, and an order of charges or orbitals that would open a gap can be missed."]}, "run_times": {"relaxation_and_ground_state": ["The learned potential PET-OMat, first guess at the structure, which DFT may not use (34 atoms): 19 s on 4 vCPUs (AMD EPYC).", "r²SCAN+U single point, 34 runs: from 15 s (34 atoms, 3×3×3 k-mesh, spin-polarised) to 4.4 min (68 atoms, 32 k-points, spin-polarised, light settings) on 16 vCPUs (AMD EPYC), summing to 34 min.", "r²SCAN+U single point, 2 runs (34 atoms, 16 k-points, spin-polarised, light settings): 18 to 21 s each on 4 vCPUs (AMD EPYC).", "r²SCAN+U search for the lowest filling of the orbitals, 2 runs (34 atoms, 9 k-points, spin-polarised, light settings): 33 s to 5.0 min each on 4 vCPUs (AMD EPYC).", "r²SCAN+U relaxation, 10 runs (spin-polarised): from 1.9 min (34 atoms, 98 k-points, 9 steps) to 27 min (68 atoms, 48 k-points, 17 steps) on 16 vCPUs (AMD EPYC), summing to 70 min.", "r²SCAN+U single point with band energies, 2 runs (34 atoms, 6×6×6 k-mesh, spin-polarised): 73 s (bands at 17 k-points) and 2.1 min (bands at 90 k-points) on 16 vCPUs (AMD EPYC).", "Together these used 29 vCPU-hours."]}}